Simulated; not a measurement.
{"property": "adsorption energy", "adsorbate": "Se(SiMe3)2", "adsorbate_name": "bis(trimethylsilyl)selenium", "adsorbate_formula": "C6H18SeSi2", "surface": "α-cristobalite SiO₂(101) with 4.9 single silanols per nm²", "series": ["Adsorption of Se(SiMe3)2 on the metals, nitrides and oxides that meet in selective deposition, changing the surface"], "definition": "The energy of the slab with one adsorbate, less those of the relaxed clean slab and the free adsorbate, so that a negative one means binding. It has no zero-point, thermal or spin–orbit term.", "method": "Plane-wave PAW DFT, with a dipole correction and Gaussian smearing of 0.01 eV, extrapolated to none. r²SCAN+rVV10 relaxed the slabs at a cutoff of 570 eV with the Γ point. rev-vdW-DF2, RPBE-D3, HSE06-D3 and ωB97M-V are self-consistent single points on those structures, at 510 eV (570 for ωB97M-V). D3 is the dftd3 library's, with zero damping for RPBE and Becke–Johnson damping for HSE06. The free adsorbate is in a box, at Γ, relaxed from a conformer that the learned potential OrbMol chose. The DFT code's cutoffs are the middle of a smooth edge, and its single points have its search for lower electronic states. The slab's runs have no spin, and that with the adsorbate was tested for a magnetic state.", "slab": "The slab was cut from the bulk crystal, with two sheets of tetrahedra. Its lowest layers are held at the bulk's places, and their cut bonds are capped with H. Its top was annealed with the learned potential PET-MAD-S 1.6, and r²SCAN+rVV10 then chose among several forms. Its cell has 64 O, 32 Si and 16 H, and one adsorbate on one side, which is 0.61 per nm².", "search": "The learned potential PET-MAD with D3 and another learned potential proposed poses from 240 starts and 48 further moves. DFT took a few steps in 10 trials, and went on to relax 5. The search was for the whole molecule, and didn't look for its reactions, whose products may lie much lower. Starts were put in contact, so a barrier may lie between the gas and a structure here.", "known_errors": "Against 14 measured energies of small molecules on hydroxylated silica, r²SCAN+rVV10 failed our check. It missed them by 0.51 eV on average (95% of their mean), mostly binding too strongly, and changes between like cases by 0.30 eV (326%). The other methods' errors in the energies were 83% in rev-vdW-DF2, 78% in RPBE-D3, 101% in HSE06-D3 and 93% in ωB97M-V. All but one of those cases set a powder against the best site of a small patch of glass, which has deep hollows and strained Si. They leave out additions across a Si–O bond, by a rule made after the first results. On quartz, the one crystal, r²SCAN+rVV10's error was 5%. None of those adsorbates had Se or Si. In 76 adsorptions of molecules on silicon and, less often, its oxide and nitride, mostly weak ones, the mean differences from our values corrected to CCSD(T) were 8% (0.05 eV) for r²SCAN+rVV10, 10% for rev-vdW-DF2, 12% for ωB97M-V, 15% for RPBE-D3 and 17% for HSE06-D3. In 70 random cases, two searches that were at least as thorough as this one differed by over 0.05 eV in five (by up to 1.2 eV, or about 50%), and in a sixth only one of them found a minimum with the molecule whole. So a lower structure is missed in a few per cent or more. In 25 cases, 1.3 to 2 times the area moved the energy by 0.02 eV on average (1%), and 0.19 at most. In 27 cases on nine crystalline faces, a slab half as thick again moved it by 0.01 eV on average (1%) and 0.08 at most, but on rutile TiO₂(110) the thickness moved it by up to 0.3 eV (12%).", "adsorption_energy_eV": {"r²SCAN+rVV10": -0.84, "rev-vdW-DF2": -0.77, "RPBE-D3": -0.81, "HSE06-D3": -0.97, "ωB97M-V": -0.84}, "agreement": "The 5 functionals agree on the sign. They span 0.20 eV, or 24% of r²SCAN+rVV10's value.", "log10_of_the_desorption_rate_per_s": {"about": "Only an estimate, which takes the binding energy for the barrier. Its prefactor of 1e16 per second is assumed, and could be off by two or three powers of ten. Each 0.1 eV of error in the energy is about another, and r²SCAN+rVV10 mostly binds too strongly, so the true rate is probably higher, and may lie outside the range. A reaction may come first.", "150 °C": {"r²SCAN+rVV10": 6, "range_over_the_functionals": [4, 7]}, "300 °C": {"r²SCAN+rVV10": 9, "range_over_the_functionals": [7, 9]}}, "in_r²SCAN+rVV10": {"geometry": {"about": "A bond here is a distance within 0.4 Å of the sum of two covalent radii, or 0.3 Å with H.", "binding": "No atom of it is within bonding distance of the surface. It accepts 2 hydrogen bonds.", "hydrogen_bonds_ang": [{"surface O–H···Se": 2.29}, {"surface O–H···Se": 2.7}], "height_of_its_lowest_C_over_the_outermost_O_ang": 1.16, "its_most_changed_bonds_free_and_adsorbed_ang": {"Se–Si": [[2.292, 2.319], [2.292, 2.315]]}, "largest_move_in_the_slab_but_for_H_ang": {"O": 0.4}, "shortest_distance_to_its_periodic_images_ang": 5.45}, "parts_of_the_energy_eV": {"straining_the_slab": 0.17, "straining_the_adsorbate": 0.04, "between_its_periodic_images_without_the_slab": -0.01, "joining_the_two_in_those_shapes": -1.04}, "rVV10's_term_within_the_whole_eV": -0.44, "bader_charges_e": {"net_on_the_adsorbate's_atoms": 0.1, "at_its_closest_bonds_before_and_after": {"surface H (which had bonds to 1 O)": [0.62, 0.6], "adsorbate Se (which had bonds to 2 Si)": [-1.32, -1.28]}}, "dipole_of_the_free_adsorbate_debye": 1.78, "shift_of_the_vacuum_level_on_adsorption_eV": -0.51, "other_relaxed_structures": [{"binding": "No atom of it is within bonding distance of the surface. It accepts 1 hydrogen bond.", "energy_from_the_same_zero_eV": -0.84}, {"binding": "No atom of it is within bonding distance of the surface, and it has no ordinary hydrogen bond.", "energy_from_the_same_zero_eV": -0.62}], "structure": {"about": "In Å, from the slab's nearest atom, with z along the outward normal.", "cell_ang": [[12.857, 0.0, 0.0], [-2.052, 12.692, 0.0], [0.0, 0.0, 32.0]], "adsorbate": ["Se 1.41 -3.74 2.12", "C 0.70 -1.93 4.94", "Si 0.57 -1.81 3.08", "C -1.20 -1.49 2.58", "C 1.72 -0.48 2.44", "H 0.07 -2.73 5.33", "H 1.73 -2.12 5.25", "H 0.38 -0.99 5.40", "H -1.49 -0.49 2.92", "H -1.88 -2.20 3.03", "H -1.34 -1.53 1.50", "H 1.79 -0.48 1.35", "H 2.73 -0.63 2.81", "H 1.37 0.51 2.75", "C 0.59 -6.91 1.91", "Si -0.28 -5.31 2.31", "C -0.93 -5.32 4.06", "C -1.68 -4.97 1.12", "H 1.32 -7.16 2.68", "H 1.11 -6.85 0.95", "H -0.14 -7.72 1.84", "H -0.12 -5.45 4.79", "H -1.46 -4.40 4.31", "H -1.63 -6.15 4.18", "H -1.35 -5.00 0.08", "H -2.45 -5.74 1.25", "H -2.15 -4.00 1.30"], "nearest_atoms_of_the_slab": ["H 0.00 0.00 0.00", "H 0.42 -2.83 0.27", "O 0.06 -2.32 -0.50", "O -0.37 -6.88 -1.42", "H 3.12 -2.79 0.26", "O -1.97 -8.60 -0.07", "O -1.58 -3.54 -2.27", "O 3.75 -2.09 0.05", "O -0.31 0.91 -0.08", "O 0.76 -4.50 -1.89", "H -1.69 -9.52 0.02", "H -2.57 0.74 -0.09", "Si -0.06 -3.11 -1.91", "O 3.77 -5.65 -0.35", "O -2.96 -7.01 -1.85", "O 2.45 -0.68 -1.82", "O 2.14 -6.67 -2.14", "Si -1.64 -7.88 -1.50", "O -4.06 -3.69 -1.40", "H -5.46 -6.37 -0.02", "Si 0.67 -6.05 -2.35", "O -5.64 -5.42 -0.06", "Si 3.82 -1.47 -1.44", "Si -3.06 -2.90 -2.38", "O -3.48 0.77 -0.42", "O -2.92 -1.34 -1.95", "H -4.33 -8.77 -0.08", "Si 3.67 -6.29 -1.84"]}}, "orbital_levels_from_the_vacuum_eV": {"about": "A thin slab's edges differ from a thick crystal's, and may be those of either face. An empty level within 1.2 eV of the vacuum is left out.", "r²SCAN+rVV10": {"clean_slab_over_the_whole_zone": {"highest_filled": -8.31, "lowest_empty": -1.59}, "free_adsorbate": {"highest_filled": -5.53}, "with_the_adsorbate_on_the_mesh": {"highest_filled": -6.04, "shares_of_those_on_the_adsorbate": [0.84]}}, "HSE06": {"clean_slab_over_the_whole_zone": {"highest_filled": -9.17, "lowest_empty": -1.4}, "free_adsorbate": {"highest_filled": -6.0}, "with_the_adsorbate_on_the_mesh": {"highest_filled": -6.5, "shares_of_those_on_the_adsorbate": [0.84]}}}, "runs_below": "They are those on the slab with its adsorbate, and any that ran out of memory. The references' had like inputs, and are left out with their warnings. The first steps were stopped after six on purpose, which the DFT code can call a failure.", "run_times": ["relaxations with a learned potential, and not DFT (139 atoms): 48 s on one shared H100.", "search for poses with the learned potential PET-MAD-S 1.6.0 and D3 (139 atoms): 1,626 s on 16 vCPUs (AMD EPYC).", "r²SCAN+rVV10 first steps from several poses in the DFT code, 3 runs (139 atoms): 250 to 573 s each on 8 vCPUs (AMD EPYC).", "r²SCAN+rVV10 relaxation, 5 runs (139 atoms): 148 to 517 s each on 8 vCPUs (AMD EPYC).", "run in the DFT code that needed more memory, 3 runs: 118 to 129 s each on 8 vCPUs (AMD EPYC).", "r²SCAN+rVV10 single point, 3 runs (139 atoms): 86 to 154 s each on 16 vCPUs (AMD EPYC, Intel Xeon).", "rev-vdW-DF2 and RPBE single points (139 atoms): 42 s on 8 vCPUs (AMD EPYC).", "HSE06 single point (139 atoms): 22 s on one H200.", "ωB97M-V single point (139 atoms): 26 s on one H200."]}